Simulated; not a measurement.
{"property": "capture of carriers at a defect's level", "host": "wurtzite AlN", "formula": "AlN", "space_group": "P6_3mc", "defect": "C on a site of N next to O on a site of N", "symbol": "C_N–O_N", "level": "(+2/+1)", "series": ["Capture at the levels of C_N–O_N in wurtzite AlN", "Capture at the (+2/+1) level of C_N in wurtzite AlN, alone and with a neighbouring defect", "Capture at the (+2/+1) level of O_N in wurtzite AlN, alone and with a neighbouring defect"], "method": "Every value is calculated by DFT, and not measured, in our plane-wave PAW DFT code. Each is under its method's name: the screened hybrid HSE06; DD-r²SCAN, which is r²SCAN with a share of 1/ε∞ = 0.236 of unscreened exact exchange; the middle-range hybrid HISS; or plain r²SCAN, whose gap is too narrow. The cell has 160 sites, on r²SCAN's lattice, with one mean-value k-point and smooth cutoffs centred on 510 eV (HSE06 and HISS) and 540 eV (DD-r²SCAN and r²SCAN). Each charge's start came from a search of many sites, shapes and spins in r²SCAN and HSE06, on an earlier build. HSE06 relaxed those starts. To find two states that a downhill path joins, one charge's structure is then given the other charge and relaxed. Each method relaxed both states at those spins, and followed each along the line through the minima, with closed shells kept unpolarised. Lower electronic states were searched for at both minima's structures, and not at the other points. The points take a looser SCF tolerance than the default, which moved a test's energy by under 0.2 meV. Where the carrier leaves its orbital on the defect, the difference of the two curves is extended as a straight line. Levels have Kumagai and Oba's correction (Phys. Rev. B 89, 195205), and count from that method's own band edges. The ions beyond the cell are added, as a second vibration that a point charge displaces, to the relaxation energies, Huang–Rhys factors, light, barriers and cross-sections. Cross-sections follow Alkauskas, Yan and Van de Walle (Phys. Rev. B 90, 075202), on each method's anharmonic curves. All take HSE06's electron–phonon coupling with the bands within 26 meV of the edge, uncorrected for the cell's charge, and a point charge's Sommerfeld factor at HSE06's harmonic mean mass. That analysis is by our own code. There is no spin–orbit coupling, dispersion term, vibrational entropy or narrowing of the gap by vibrations.", "lab_check": {"result": "This kind missed most of the marks that were set before it was compared with measurements. Only its levels passed. The figures are HSE06's, mostly for Si, Ge and GaN, and no gate oxide or silicon nitride was checked.", "levels": "Passed in HSE06 and DD-r²SCAN, and missed in the other two. 55 of 57 were found, and missed by 0.13 eV on average (10% of the gap), and by up to 0.67. DD-r²SCAN's missed by 0.13, HISS's by 0.18 and r²SCAN's by 0.28. Differences within a host missed by 0.14 eV, which is 90% of their mean size, though those over 0.2 eV had the right sign in 93% of pairs. The only three in oxides (Ga₂O₃ and ZnO) were all about 0.4 eV too shallow (34 to 71% of their depth). HSE06's gaps of GaN and AlN are 8% too narrow, and the other hybrids' 5 to 16% too wide. Oxides' gaps may be further off.", "relaxation_energies": "Missed. 20 were too large by 0.17 eV on average (53% of the measured mean), as an offset and not a factor, and the other hybrids' were larger still. In GaN about 0.07 eV of that comes from how the measured ones are defined. Changes within a host were good to 28%, and those over 0.1 eV had the right sign in 96% of pairs. Ten phonon energies were 37% too low, largely as they leave out the ions beyond the cell.", "light": "Missed. All 16 energies were too low, by 0.45 eV on average (17%; DD-r²SCAN's missed by 12% and HISS's by 11%) and by up to 1.3 in ZnO, though changes over 0.2 eV within a host all had the right sign. Ten widths in GaN were within 11% on average, but their order was unreliable.", "cross_sections": "Missed badly. 30 of 44 got a value. The 16 that release under three times their relaxation energy were off by a median factor of 10, and by up to 10⁵. The other 14 were off by a median factor of about 6,000, and by up to 10¹⁰ or more, nearly all too low, as were all 7 at attractive centres.", "barriers": "Missed. The cross-sections' own had a value for only 11, which missed by 0.02 eV on average, or as much as their size. Of the 16 classical barriers on the curves, 8 were under 0.1 eV, and the rest were 0.12 to 2.3 eV. So a high barrier or a small cross-section here doesn't show that the real capture is slow."}, "known_error": "A random sample, of 69 levels of 25 defects, was repeated in HSE06 in a cell about twice as large, at one k-point. In gaps over 2 eV the levels moved by 0.3% of the gap on average, the relaxation energies by 1.5% of their mean and the barriers by 5% of theirs. In narrower gaps those were 1.3%, 7% and 27%, the last mostly in a few cases. Cross-sections typically moved under twofold, but at worst by over 10⁵ (in Ge). By the later, fuller set of those repeats, about one in nine distances between the minima, and one in seven Huang–Rhys factors, moved by 10% or more. Searching 26 crossings in all coordinates changed their barriers by about 20% of their mean, and lowered 5 by over 0.1 eV. In a small cell, VASP's HSE06 repeated 172 sums of the two relaxation energies to 0.3% of their mean in the wider gaps, and to 0.5% in the narrower. In one more it ended in another electronic state, and was 55% higher. A barrier that rests on an extended curve is rough. Searching 61 defects again, with three times the random moves, found a lower state at 7 of their 183 stable charges (4%).", "definitions": "Q is the mass-weighted distance along the straight line from the higher charge's minimum (x = 0) to the lower's (x = 1). A charge's relaxation energy is its energy at the other's structure above its own minimum. Its phonon energy is from the cell's curvature along Q about that minimum, and its Huang–Rhys factor counts the phonons in its relaxation. A barrier on the curves is the least classical energy at which the two states meet, with the carrier at its band's edge. Tunnelling or a crossing off the line can make a real activation energy far lower, and a repulsive centre's field adds to it. Marcus's is (released − λ)²/4λ, for the mean relaxation energy λ, where the two are within twofold. A capture is inverted if it releases more than the final charge's relaxation energy. Light's energies are vertical ones, between the level and that band's edge. They're given where they lie in the gap and both charges keep the carrier on the defect, and don't show that it glows. A width is at half height, for a Gaussian. It takes one vibration along the line for all those in the cell, and so is narrower than they would give wherever soft and stiff ones both take part. A cross-section is for direct capture by many phonons alone, into one final structure, and is the coefficient over √(3kT/m), with the density-of-states mass. It leaves out capture through excited or hydrogen-like states, other vibrations, Auger capture and light, so a real one can be far larger. The carrier is taken to be in its band, though many oxides trap holes by themselves. A host's atom between the sites, with an empty site beside it, has sometimes just swung aside by about 1 Å, with its bonds whole. A small v is a vacancy.", "notes_with_values_in_HSE06_unless_they_name_another_method": ["Some of these results are doubtful; see the notes after them."], "band_gap_eV": {"HSE06": 5.59, "DD-r²SCAN": 6.65, "HISS": 6.62, "r²SCAN": 4.91}, "level_above_valence_band_eV": {"HSE06": 0.22, "DD-r²SCAN": 0.7, "HISS": 0.64, "r²SCAN": -0.24}, "distance_between_the_minima_u½Å": {"HSE06": 1.31, "DD-r²SCAN": 1.38, "HISS": 1.42, "r²SCAN": 1.17}, "longest_move_of_an_atom_Å": {"HSE06": 0.14, "DD-r²SCAN": 0.15, "HISS": 0.16, "r²SCAN": 0.12}, "part_of_each_relaxation_energy_from_ions_beyond_the_cell_eV": 0.2, "states": [{"charge": 2, "net_spin_μB": 2, "structure_in_HSE06": "One C lies on a 4-fold site of N, with 4 Al at 1.95 to 2.15 Å. One O lies on a 4-fold site of N, with 4 Al at 1.91 to 1.98 Å. Those two atoms are 3.08 Å apart.", "relaxation_is_a_rough_one_from_an_extended_curve_in": "r²SCAN", "relaxation_energy_eV": {"HSE06": 0.69, "DD-r²SCAN": 0.78, "HISS": 0.86, "r²SCAN": 0.54}, "phonon_energy_meV": {"HSE06": 49, "DD-r²SCAN": 51, "HISS": 52, "r²SCAN": 47}, "Huang_Rhys_factor": {"HSE06": 12.0, "DD-r²SCAN": 13.0, "HISS": 14.0, "r²SCAN": 9.0}}, {"charge": 1, "net_spin_μB": 1, "structure_in_HSE06": "One C lies on a 4-fold site of N, with 4 Al at 1.90 to 2.05 Å. One O lies on a 4-fold site of N, with 4 Al at 1.93 to 1.96 Å. Those two atoms are 3.12 Å apart.", "relaxation_energy_eV": {"HSE06": 0.83, "DD-r²SCAN": 0.91, "HISS": 0.98, "r²SCAN": 0.69}, "phonon_energy_meV": {"HSE06": 56, "DD-r²SCAN": 58, "HISS": 59, "r²SCAN": 56}, "Huang_Rhys_factor": {"HSE06": 13.0, "DD-r²SCAN": 14.0, "HISS": 15.0, "r²SCAN": 11.0}}], "electron_capture": {"reaction": "C_N–O_N(+2) + e⁻ → C_N–O_N(+1)", "centre": "attractive", "energy_released_eV": {"HSE06": 5.37, "DD-r²SCAN": 5.95, "HISS": 5.98, "r²SCAN": 5.14}, "barrier_rests_on_an_extended_curve_in": "HSE06, DD-r²SCAN, HISS and r²SCAN", "barrier_on_the_curves_eV": {"HSE06": "over 2.5", "DD-r²SCAN": "over 2.5", "HISS": "over 2.5", "r²SCAN": "over 2.5"}, "Marcus's_barrier_eV": {"HSE06": "over 2.5", "DD-r²SCAN": "over 2.5", "HISS": "over 2.5", "r²SCAN": "over 2.5"}, "emitted_light_eV": {"HSE06": 4.55, "DD-r²SCAN": 5.04, "HISS": 5.0, "r²SCAN": 4.45}, "its_width_at_0_K_eV": {"HSE06": 0.57, "DD-r²SCAN": 0.59, "HISS": 0.61, "r²SCAN": 0.54}, "doubts_on_the_cross_section": "In HSE06 the capture releases over three times its relaxation energy, where one vibration gives far too little, and other routes usually take over. An attractive centre often captures much faster through its hydrogen-like states.", "direct_multiphonon_cross_section_at_300_K_cm²": {"HSE06": "under 1e-24", "DD-r²SCAN": "under 1e-24", "HISS": "under 1e-24", "r²SCAN": "under 1e-24"}, "in_HSE06": {"coupling_eV_per_u½Å": 0.016, "coupling_taken_at": "C_N–O_N(+1)", "Sommerfeld_factor_at_300_K": 22.0}}, "hole_capture": {"reaction": "C_N–O_N(+1) + h⁺ → C_N–O_N(+2)", "centre": "repulsive", "energy_released_eV": {"HSE06": 0.22, "DD-r²SCAN": 0.7, "HISS": 0.64, "r²SCAN": -0.24}, "barrier_on_the_curves_eV": {"HSE06": 0.09, "DD-r²SCAN": 0.0, "HISS": 0.02}, "Marcus's_barrier_eV": {"HSE06": 0.1, "DD-r²SCAN": 0.01, "HISS": 0.02, "r²SCAN": 0.3}, "absorbed_light_that_frees_the_carrier_eV": {"HSE06": 1.05, "DD-r²SCAN": 1.6, "HISS": 1.62, "r²SCAN": 0.46}, "doubts_on_the_cross_section": "With the coupling at C_N–O_N(+1) instead, HSE06 gives 1.8e-19 cm².", "direct_multiphonon_cross_section_at_300_K_cm²": {"HSE06": 4.6e-21, "DD-r²SCAN": 9.8e-20, "HISS": 6.4e-20, "r²SCAN": "under 1e-24"}, "its_range_among_the_hybrids_in_decades": 1.3, "in_HSE06": {"coupling_eV_per_u½Å": 0.0043, "coupling_taken_at": "C_N–O_N(+2)", "Sommerfeld_factor_at_300_K": 0.0011, "coefficient_at_300_K_cm³_per_s": 4.3e-14, "cross_section_cm²": {"150 K": 3.9e-22, "450 K": 1.7e-20}, "its_activation_energy_near_300_K_eV": 0.09}}, "agreement_between_methods": {"the_level_lies": {"in the gap's lower half": "HSE06, DD-r²SCAN and HISS", "outside the gap": "r²SCAN"}, "the_lower_barrier_on_the_curves_is": {"the hole's": "HSE06, DD-r²SCAN, HISS and r²SCAN"}, "the_electron's_capture_is": {"inverted": "HSE06, DD-r²SCAN, HISS and r²SCAN"}, "the_hole's_capture_is": {"not inverted": "HSE06, DD-r²SCAN, HISS and r²SCAN"}, "range_of_λ_among_the_hybrids_as_percent_of_its_mean": 19}, "atoms_in_HSE06": {"orbital_that_takes_the_carrier": "By Löwdin's projections at x = 0.5 and one k-point, which can make like atoms differ, it has 53% on C1 (mostly p), 6% on N3 (mostly p) and 6% on N4 (mostly p), and 6% on the half of the atoms that is furthest from the defect.", "bonds_and_near_distances_that_change_most_Å_from_+2_to_+1": ["Al6–C1 2.071 → 1.955", "Al5–C1 2.065 → 1.950", "Al7–C1 2.147 → 2.049", "Al1–O1 1.905 → 1.961", "Al5–N1 1.865 → 1.911", "Al8–N3 1.933 → 1.888"], "columns": "atom | place at x = 0, in Å from the defect's middle | move to x = 1, in Å | moments at x = 0 and 1, in μB | Bader charges likewise", "nearest_atoms": ["C1 | -0.78 1.33 0.02 | -0.01 0.06 0.04 | 1.03 0.50 | -1.90 -2.47", "O1 | 0.78 -1.33 -0.02 | 0.00 0.01 0.00 | 0.00 0.00 | -1.79 -1.79", "Al1 | -0.82 -0.52 0.63 | -0.03 0.09 -0.01 | 0.06 0.03 | 2.47 2.46", "Al2 | 0.77 -3.16 0.60 | -0.01 0.02 0.00 | 0.00 0.00 | 2.49 2.49", "Al3 | 2.36 -0.36 0.59 | 0.00 0.01 -0.01 | 0.00 0.00 | 2.49 2.49", "Al4 | 0.77 -1.29 -2.00 | 0.00 0.01 0.02 | 0.00 0.00 | 2.49 2.49", "Al5 | 0.86 2.43 0.61 | -0.03 -0.08 -0.07 | 0.10 0.05 | 2.45 2.46", "Al6 | -2.44 2.42 0.60 | 0.03 -0.08 -0.03 | 0.09 0.03 | 2.45 2.46", "Al7 | -0.80 1.44 -2.12 | 0.02 0.02 0.13 | 0.11 0.10 | 2.46 2.46", "N1 | 0.76 2.31 2.47 | 0.01 0.00 -0.01 | 0.06 0.06 | -2.44 -2.45", "N2 | -2.34 2.31 2.47 | -0.02 0.00 0.01 | 0.06 0.04 | -2.44 -2.46", "N3 | 2.29 1.41 -0.02 | 0.06 0.00 -0.01 | 0.06 0.00 | -2.44 -2.49", "N4 | -3.88 1.42 -0.02 | -0.05 0.00 0.00 | 0.06 0.00 | -2.44 -2.49", "Al8 | 3.89 2.32 0.58 | 0.00 0.00 0.00 | 0.01 0.00 | 2.48 2.48"]}, "curves_in_HSE06": {"columns": "x | Q in u½Å | the cell's energy in eV above its own minimum, of C_N–O_N(+2) | of C_N–O_N(+1). Brackets mark a point that the curve leaves out, as one charge's electrons are changing their state there or before it, and a dash one that wasn't obtained.", "points": ["-2.31 | -3.03 | 2.590 | –", "-1.68 | -2.21 | 1.393 | –", "-1.09 | -1.43 | 0.596 | –", "-0.53 | -0.69 | 0.140 | (1.393)", "0.00 | 0.00 | 0.000 | 0.626", "0.25 | 0.33 | 0.032 | 0.357", "0.50 | 0.66 | 0.126 | 0.160", "0.75 | 0.99 | 0.281 | 0.041", "1.00 | 1.31 | 0.495 | 0.000", "1.47 | 1.93 | (1.008) | 0.145", "1.94 | 2.55 | – | 0.606", "2.43 | 3.19 | – | 1.404", "2.93 | 3.85 | – | 2.599"]}, "host_crystal": {"primitive_cell_Å": ["3.1071 0.0000 0.0000", "-1.5536 2.6908 0.0000", "0.0000 0.0000 4.9789"], "supercell_matrix": [[-4, 0, 0], [1, -2, 2], [2, 5, 0]], "nearest_image_Å": 12.4, "means_over_directions_in_r²SCAN": {"optical_permittivity": 4.24, "static_permittivity": 8.23, "mean_longitudinal_optical_phonon_meV": 113}, "masses_of_one_band_and_valley_in_HSE06": {"electron": {"density_of_states": 0.3, "harmonic_mean": 0.3}, "hole": {"density_of_states": 1.6, "harmonic_mean": 0.64}}}, "notes_on_the_results": {"notes_with_values_in_HSE06_unless_they_name_another_method": ["In the search for starts this pair at +2 lay above its separated parts at every Fermi level, so there it isn't bound, and would last only while they can't move.", "In r²SCAN the level lies outside the gap, so one of the two charges would give up its carrier to a band."]}, "run_times": ["HSE06 relaxation and search for lower electronic states in our DFT code, 3 runs (160 atoms): 23 to 51 s each on one H100.", "HSE06 in our DFT code: both charges' relaxations, the points of both curves, and the searches for lower electronic states (160 atoms): 192 s on one H100.", "HSE06 relaxation of the perfect supercell, and band edges in the primitive cell, in our DFT code (160 atoms): 10 s on one H200.", "HSE06 electron–phonon couplings with the band edges in our DFT code (160 atoms): 119 s on one H100.", "DD-r²SCAN in our DFT code: both charges' relaxations, the points of both curves, and the searches for lower electronic states (160 atoms): 217 s on one H100.", "DD-r²SCAN relaxation of the perfect supercell, and band edges in the primitive cell, in our DFT code (160 atoms): 15 s on one H200.", "HISS in our DFT code: both charges' relaxations, the points of both curves, and the searches for lower electronic states (160 atoms): 233 s on one H100.", "HISS relaxation of the perfect supercell, and band edges in the primitive cell, in our DFT code (160 atoms): 26 s on one H200.", "r²SCAN in our DFT code: both charges' relaxations, the points of both curves, and the searches for lower electronic states (160 atoms): 685 s on 32 vCPUs (Intel Xeon 6975P-C).", "r²SCAN relaxation of the perfect supercell, and band edges in the primitive cell, in our DFT code (160 atoms): 20 s on one H200."]}